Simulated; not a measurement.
{"formula": "CuPdO3", "space_group": "Cmmm", "property": "relaxed structure and formation energy", "method": {"name": "r²SCAN", "program": "dft", "known_error": "On oxides and halides in our tests, it missed measured formation enthalpies by 0.07 eV per atom and volumes by 1% on average. Its competing phases and elements may have used any of our builds. Put on one zero, their energies agreed within 0.13 meV per atom in nine of ten, but about one magnetic run in fifty ended in another state."}, "notes": ["A learned potential took the relaxation's first steps, and DFT finished it. No distortion of lower symmetry was looked for, except any that an order of spins or orbitals brings, so the crystal may be unstable against one.", "The hull is built from a list of measured and predicted phases of these elements, in the same method. Most of those were relaxed by a learned potential and then loosely by DFT, which in a few left the potential's cell as it was.", "In our tests the cohesive energies of 22 transition metals missed by 0.4 eV per atom on average, and a compound carries its elements' errors in proportion.", "A label such as Cu1 counts that element's sites, in the structure's order.", "The formation energy is relative to fcc Cu, fcc Pd (ferromagnetic in r²SCAN, unlike the real metal; the moments lower that metal by about 10 meV per Pd atom) and O₂ molecules.", "Our list of phases has no other structure of this formula, so none was compared.", "r²SCAN binds monovalent Cu in oxides too weakly against divalent Cu and the metal, by about 0.1 eV for each Cu atom in our test against measurement. So it makes Cu₂O unstable against CuO and Cu, though the real one is stable.", "Without a U, r²SCAN can turn an insulating oxide or halide with moments into a metal.", "r²SCAN can give a metal moments that are too large, or that the real one lacks, and can choose the wrong order."], "caution": "Some of these results are doubtful; see the notes after them.", "structure": {"cell": {"a": 7.037, "b": 9.808, "c": 3.065}, "sites": [["Cu", "2a", 0, 0, 0], ["Cu", "2b", 0.5, 0, 0], ["Pd", "4f", 0.25, 0.25, 0.5], ["O", "4j", 0, 0.1405, 0.5], ["O", "8p", 0.1943, 0.3727, 0]], "relaxed_in": "r²SCAN", "before_relaxation": {"source": "a calculated one from the Alexandria database", "space_group": "Cmmm", "cell": {"a": 7.103, "b": 9.908, "c": 3.137}, "sites": [["Cu", "2a", 0, 0, 0], ["Cu", "2b", 0.5, 0, 0], ["Pd", "4f", 0.25, 0.25, 0.5], ["O", "4j", 0, 0.1373, 0.5], ["O", "8p", 0.1945, 0.3739, 0]]}}, "values": {"formation_energy_eV_per_atom": -0.591, "energy_above_hull_meV_per_atom": 0, "cohesive_energy_eV_per_atom": 3.89, "band_gap_eV": 0.0, "states_at_fermi_level_per_eV_per_atom": 0.08, "unenhanced_sommerfeld_coefficient_mJ_per_K2_per_mol_of_atoms": 0.19, "density_g_per_cm3": 6.84, "volume_Å3_per_atom": 10.58, "magnetic_order": "antiferromagnetic", "kind_of_order_is_decided_in_this_method": true, "net_moment_μB_per_formula_unit": 0.0, "dimensions_of_bonding": 3, "is_polar": false, "nearest_neighbours_Å": {"Cu–O": 1.85, "Pd–O": 1.99}, "neighbours": {"Cu1": "8 O (4 at 2.06 and 4 at 2.49 Å) [distorted CuO₈ cube]", "Cu2": "4 O at 1.85 Å [CuO₄ square, angles 85 to 95°]", "Pd": "6 O (4 at 1.99 and 2 at 2.06 Å) [PdO₆ octahedron, angles 79 to 101°]", "O1": "2 Cu at 2.06 Å and 2 Pd at 2.06 Å", "O2": "2 Cu at 1.85 and 2.49 Å and 2 Pd at 1.99 Å"}, "shortest_distances_of_other_pairs_Å": {"Cu–Cu": 3.06, "Pd–Pd": 3.06, "Cu–Pd": 3.38}, "lowest_mixture_of_other_formulas": [{"formula": "CuPd3O6", "space_group": "Cmmm", "share_of_atoms": 0.667, "formation_energy_eV_per_atom": -0.573, "structure_is_from": "OQMD"}, {"formula": "Cu3O4", "space_group": "P2_1/c", "share_of_atoms": 0.311, "formation_energy_eV_per_atom": -0.668, "structure_is_by_analogy": true}, {"formula": "O2", "space_group": "C2/m", "share_of_atoms": 0.022, "formation_energy_eV_per_atom": -0.028, "structure_is_from": "the Materials Project"}], "energy_above_that_mixture_meV_per_atom": 0}, "notes_on_the_results": {"notes": ["The states at the Fermi level are averaged over about 0.1 eV. Its bands overlap so little that this average may be what gives it most of them, so they and the Sommerfeld coefficient are only rough.", "In a separate calculation of its elastic constants at 0 K, a strain lowered the structure's energy, so it came out mechanically unstable. These values are for it undistorted.", "Through its 8 O, Cu1 shares edges with 4 Cu and 8 Pd. Through its 4 O, Cu2 shares edges with 2 Cu, and corners with 8 Pd. Through its 6 O, Pd shares edges with 4 Cu and 2 Pd, and corners with 4 Cu and 2 Pd (Pd–O–Pd 117°).", "The relaxed crystal is itself among the listed phases, one from Alexandria.", "Any gap is under 0.05 eV, as the valence and conduction bands touch or nearly do. They are at most 0.03 eV apart."]}, "run_times": {"relaxation_and_ground_state": ["The learned potential PET-MAD, first guess at the structure, which DFT may not use (10 atoms): 19 s on 4 vCPUs (AMD EPYC).", "r²SCAN single point, 8 runs (10 atoms): from 9 s (288 k-points, light settings) to 17 s (288 k-points, spin-polarised, light settings) on 4 vCPUs, summing to 1.8 min.", "r²SCAN single point, 13 runs (spin-polarised): from 7 s (10 atoms, 288 k-points, light settings) to 27 s (20 atoms, 8×8×8 k-mesh) on 16 vCPUs (AMD EPYC), summing to 3.0 min.", "r²SCAN relaxation, 3 runs (spin-polarised): from 11 s (10 atoms, 360 k-points, 2 steps) to 20 s (20 atoms, 192 k-points, 5 steps) on 16 vCPUs (AMD EPYC), summing to 44 s.", "r²SCAN single point with band energies, 2 runs (20 atoms, 8×8×8 k-mesh, spin-polarised): 25 s (bands at 8 k-points) and 54 s (bands at 188 k-points) on 16 vCPUs (AMD EPYC).", "Together these used 89 vCPU-minutes."]}}